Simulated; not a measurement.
{"formula": "TaNiRuZn", "space_group": "F-43m", "property": "orbital make-up of the electronic states", "method": {"name": "r²SCAN, with Löwdin's projections of the states", "program": "our DFT code", "known_error": "In our tests on 61 crystals, our DFT code and VASP agreed within 0.05 eV on a centre and 1 point on a share nine times in ten, but another choice of orbitals often changes a share by 10 to 60% of itself, and typically moves a centre by 0.1 eV, or by 0.3 for an early metal's d and 0.7 for a metal's p."}, "notes": ["Our DFT code projects the states on free atoms' orbitals, made orthogonal by Löwdin's method, and our own script averages over energy, so counts and shares are approximate.", "A shell's centre is the mean energy of the middle 80% of its filled states, over all its element's atoms, and its marks are the means around their 10% and 90% points. Its count includes its share of the bonds, so a formally empty shell has one too.", "In our tests against measurement (in arXiv:1505.05245 and arXiv:2007.11150), r²SCAN put the d states of Zn and Cd 1.6 to 3.2 eV too high.", "Energies are from the Fermi level, and states are counted down to −12 eV, or −17 for Ta 5d and Zn 3d. A shell may have gaps between its marks, so its centre is a mean and needn't be a level. Weight in a distant band can pull a mark far out, and the centre too.", "Densities of states are of both spins, and are converged to about 5%, except beside narrow peaks and in dips. Those at the Fermi level are averaged over about 0.1 eV, so beside a steep edge they take in its tail.", "The rest of the states lies in shells that aren't named, such as most elements' outer s, or in no orbital, as between the atoms. Most metals' empty p shells aren't projected on, so their neighbours' counts and shares take in part of that weight.", "These states are calculated without spin–orbit coupling, which would split Ta 5d."], "caution": "The crystal's structure or ground state is in some doubt; see the notes after the results.", "structure": {"cell": {"a": 6.048}, "sites": [["Ta", "4a", 0, 0, 0], ["Ni", "4c", 0.25, 0.25, 0.25], ["Ru", "4d", 0.75, 0.75, 0.75], ["Zn", "4b", 0.5, 0.5, 0.5]], "relaxed_in": "r²SCAN", "starting_structure": "a calculated one from the Open Quantum Materials Database"}, "values": {"filled_shells": {"Ta 5d": {"electrons_per_atom": 4.0, "centre_eV": -3.3, "lower_mark_eV": -6.0, "upper_mark_eV": -1.0}, "Ni 3d": {"electrons_per_atom": 8.8, "centre_eV": -2.57, "lower_mark_eV": -3.9, "upper_mark_eV": -1.3}, "Ru 4d": {"electrons_per_atom": 7.6, "centre_eV": -2.89, "lower_mark_eV": -5.3, "upper_mark_eV": -1.4}, "Zn 3d": {"electrons_per_atom": 9.9, "centre_eV": -7.45, "lower_mark_eV": -7.6, "upper_mark_eV": -6.8}}, "states_at_the_fermi_level_per_eV_per_atom": 0.67, "mean_states_per_eV_per_atom_in_ranges_from_the_fermi_level": {"−1.5 to 0 eV": 0.53, "−0.3 to 0 eV": 0.59, "0 to 0.3 eV": 0.7, "0 to 1.5 eV": 0.54}, "shares_at_the_fermi_level_percent": {"Ni 3d": 33, "Ta 5d": 27, "Ru 4d": 22, "Zn 3d": 1, "the rest": 17}, "states_at_the_fermi_level_per_eV_per_atom_of_its_element": {"Ta 5d": 0.73, "Ni 3d": 0.87, "Ru 4d": 0.6, "Zn 3d": 0.015}}, "ground_state": {"method": "r²SCAN", "program": "our DFT code", "energy_above_hull_meV_per_atom": 83, "magnetic_order": "ferromagnetic", "kind_of_order_is_decided_in_this_method": false}, "notes_on_the_results": {"notes": ["Within 1.5 eV of the Fermi level the density of states, per eV and atom and averaged over about 0.1 eV, is highest (1.44) at the lower end of that range. Within 1.5 eV of the Fermi level it is lowest (0.032) at +1.10 eV.", "The remaining notes are on the crystal's structure and ground state.", "The magnetic order is undecided, since the lowest states are too close to rank with confidence. DFT often gives a metal weak moments that the real one lacks, so this one's may not be real."]}, "run_times": {"this_property": ["Our DFT code, r²SCAN single point with density of states (4 atoms, 10×10×10 k-mesh, 19×19×19 k-mesh for the density of states, spin-polarised): 78 s on 4 vCPUs (Intel Xeon)."]}}